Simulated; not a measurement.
{"series": "HF* + O* → OH* + F* on Mo(110)", "what_changes": "the layer that covers the face", "about": "These values are gathered from the members' own records, and the series may have further members that aren't given here. A pair of members is compared in the methods that have both. The methods disagree on it if two put it in opposite orders, each by more than any stated margin, and it's otherwise too close to tell if one is within that margin. Signs are counted likewise. A percentage is null where the mean size is within the margin. Agreement between methods doesn't show that they're right.", "quantities": [{"quantity": "the top above the reactants, in eV", "methods_and_checks": ["Plane-wave PAW DFT. rev-vdW-DF2 made the structures and vibrations, from starts that learned potentials proposed, and r²SCAN+rVV10, optB88-vdW and RPBE are single points on those structures. optB88-vdW is close kin to rev-vdW-DF2, so their agreement shows little. RPBE has no dispersion, so it binds large fragments too weakly, to the slab and to each other. A star marks what is adsorbed. Energies are electronic, with no zero-point energy unless they say so. PET-MAD ran with D3 dispersion. A covered cell keeps its whole layer, and no barrier to getting through that is counted. Against 15 barriers of small molecules on Ru, Rh, Ir and NiAl, derived from measurements (three are those of functionals that match molecular beams, one of them RPBE), the mean absolute error was 0.41 eV (46% of the mean size) in rev-vdW-DF2, 0.50 (55%) in r²SCAN+rVV10, 0.35 (39%) in optB88-vdW and 0.16 (18%) in RPBE. On average rev-vdW-DF2 put the 7 from the gas 0.56 eV (77%) too low, the 5 splittings on the surface 0.29 eV (31%) too low and the 3 recombinations 0.28 eV (22%) too high. In rev-vdW-DF2, 29 differences between them of over 0.2 eV (0.87 on average) were 58% off, and 86% had the right sign. So rev-vdW-DF2 missed our pass mark (0.2 eV and 25%, with differences under 50% off and 85% right in sign). RPBE met it. Trends between faces are barely tested. No measured case had a halogen, a precursor or a large ligand, or was on Mo or a silicide. That check is of clean faces. Among spectators only two values were checked, water's binding among O on Ru and CO's barrier to burning among O on Rh (with 0.44 of a layer, against the measured 0.5), and the mean absolute error was 0.18 eV (20% of the mean size) in rev-vdW-DF2, 0.33 (37%) in r²SCAN+rVV10, 0.18 (21%) in optB88-vdW and 0.27 (30%) in RPBE. These are too few for a pass."], "members": [{"member": "none", "rev-vdW-DF2": -0.02, "r²SCAN+rVV10": -0.05, "optB88-vdW": -0.03, "RPBE": 0.08}, {"member": "O*, 7 in the cell, or 6.2 a nm²", "rev-vdW-DF2": 0.09, "r²SCAN+rVV10": 0.07, "optB88-vdW": 0.08, "RPBE": 0.08}], "agreement": {"margin": 0.05, "all methods but RPBE": {"on_each_member's_sign": {"agree": 1, "disagree": 0, "too_close_to_tell": 1}, "on_each_pair's_order": {"agree": 1, "disagree": 0}}, "all methods": {"on_each_member's_sign": {"agree": 1, "disagree": 0, "too_close_to_tell": 1}, "on_each_pair's_order": {"agree": 0, "disagree": 0, "too_close_to_tell": 1}}, "r²SCAN+rVV10 against rev-vdW-DF2": {"on_each_member's_sign": {"agree": 1, "disagree": 0, "too_close_to_tell": 1}, "on_each_pair's_order": {"agree": 1, "disagree": 0}, "mean_difference": -0.025, "mean_absolute_difference_as_percent_of_the_mean_size": 45.5, "mean_absolute_difference_in_changes_between_members_as_percent_of_their_mean_size": 9.1}, "optB88-vdW against rev-vdW-DF2": {"on_each_member's_sign": {"agree": 1, "disagree": 0, "too_close_to_tell": 1}, "on_each_pair's_order": {"agree": 1, "disagree": 0}, "mean_difference": -0.01, "mean_absolute_difference_as_percent_of_the_mean_size": 18.2, "mean_absolute_difference_in_changes_between_members_as_percent_of_their_mean_size": 0.0}, "RPBE against rev-vdW-DF2": {"on_each_member's_sign": {"agree": 1, "disagree": 0, "too_close_to_tell": 1}, "on_each_pair's_order": {"agree": 0, "disagree": 0, "too_close_to_tell": 1}, "mean_difference": 0.045, "mean_absolute_difference_as_percent_of_the_mean_size": 100.0, "mean_absolute_difference_in_changes_between_members_as_percent_of_their_mean_size": 100.0}}}]}